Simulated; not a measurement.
{"formula": "Zr2In3", "space_group": "P4/m", "property": "plasma frequency and Fermi velocity", "method": {"name": "r²SCAN", "program": "The DFT code and BoltzTraP2 26.3.1", "known_error": "In our tests on 28 metals, its plasma frequencies missed the measured ones by 13% in the median and were mostly too high, most of all in the magnets Fe and FeSn, at 1.7 and 2.6 times the measured."}, "notes": ["BoltzTraP2 interpolated the bands from 357 irreducible k-points. The sums over the Fermi surface are at 300 K, without spin–orbit coupling. The plasma frequency is Drude's, unscreened. All electrons are taken to have one mean free path λ, which isn't calculated. Correlations that make electrons heavier are left out."], "structure": {"cell": {"a": 7.035, "c": 4.476}, "sites": [["Zr", "4j", 0.1972, 0.3764, 0], ["In", "1a", 0, 0, 0], ["In", "1d", 0.5, 0.5, 0.5], ["In", "4k", 0.1041, 0.6848, 0.5]], "relaxed_in": "r²SCAN", "starting_structure": "a calculated one, made by putting other elements into a structure from the Materials Project or the Crystallography Open Database and relaxing it with the learned potential PET-OMat"}, "values": {"plasma_frequency_eV": 3.49, "rms_fermi_velocity_1e5_m_per_s": 4.58, "resistivity_times_mean_free_path_1e-16_ohm_m2": 19.7, "lowest_plasma_frequency_eV": 2.8, "highest_plasma_frequency_eV": 3.78, "resistivity_times_mean_free_path_along_best_axis_1e-16_ohm_m2": 17.8, "resistivity_times_mean_free_path_along_worst_axis_1e-16_ohm_m2": 25.4}, "ground_state": {"method": "r²SCAN", "program": "dft", "energy_above_hull_meV_per_atom": 0, "magnetic_order": "none"}, "notes_on_the_results": {"notes": ["The plasma frequency is 3.78 eV in the ab plane and 2.80 along c, with a root mean square of 3.49. On their own k-mesh, these sums have 0.49 states per eV and atom at the Fermi level.", "The resistivity times λ is 17.8 × 10⁻¹⁶ Ω m² in the ab plane and 25.4 along c, with a harmonic mean of 19.7."]}, "run_times": {"this_property": ["r²SCAN single point with band energies (10 atoms, 192 k-points, bands at 56 k-points): 17 s on 4 vCPUs (AMD EPYC).", "r²SCAN single point with band energies, 4 runs (10 atoms, 192 k-points): from 11 s (bands at 135 k-points) to 16 s (bands at 320 k-points) on 16 vCPUs (AMD EPYC), summing to 54 s.", "BoltzTraP2, band interpolation and Boltzmann transport, 3 runs (10 atoms, 5 bands): from 4 s (56 irreducible k-points) to 4 s (357 irreducible k-points) on 4 vCPUs (AMD EPYC), summing to 12 s.", "Together these used 16 vCPU-minutes."]}}